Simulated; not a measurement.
{"formula": "ScRuIn", "space_group": "I4mm", "property": "Bader charges", "method": {"name": "r²SCAN, with Bader's analysis of the density", "program": "our DFT code", "known_error": "In our tests on over 100 crystals, our DFT code's and VASP's mean charges of an element differed by 0.01 e in the median, and by about 0.3 e at most, in perchlorates, where our DFT code's match a calculation with all the electrons."}, "notes": ["A Bader charge is not an oxidation state: in a salt it's usually smaller, and in an alloy it also counts how the atoms share the space.", "Our own script averages the atoms' charges, and gives any maximum of the density on a bond between two like atoms of a non-metal or metalloid to those atoms.", "The remaining notes are on the crystal's structure and ground state.", "In an intermetallic compound, boride, carbide or silicide of a transition metal, the gap in r²SCAN can be too wide as well as too narrow."], "structure": {"cell": {"a": 3.363, "c": 9.593}, "sites": [["Sc", "2a", 0, 0, 0], ["Ru", "2a", 0, 0, 0.3579], ["In", "2a", 0, 0, 0.6947]], "relaxed_in": "r²SCAN", "starting_structure": "a calculated one from the Alexandria database"}, "values": {"mean_charges_e": {"Sc": 1.48, "Ru": -1.3, "In": -0.17}, "mean_basin_volumes_Å3": {"Sc": 10.8, "Ru": 22.7, "In": 20.8}}, "ground_state": {"method": "r²SCAN", "program": "our DFT code", "energy_above_hull_meV_per_atom": 0, "magnetic_order": "none"}, "run_times": {"this_property": ["Our DFT code, r²SCAN single point with Bader charges (3 atoms, 800 k-points): 8 s on 4 vCPUs (AMD EPYC)."]}}